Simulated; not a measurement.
{"formula": "FeHfF6", "space_group": "Immm", "property": "vacancy", "of": {"defect": "Hf vacancy", "charge": 0}, "method": {"name": "r²SCAN+U (U = 2.5 eV on Fe) supercell, relaxed in a fixed cell", "program": "dft", "known_error": ""}, "notes": ["Only the neutral defect was calculated, though in a crystal with a gap a charged one may cost less.", "The values leave out spin–orbit coupling.", "The remaining notes are on the crystal's structure and ground state.", "In our tests on five chlorides and bromides, the gap in r²SCAN with a U was up to 1.5 eV too narrow. We have tested no fluoride, whose gap may be several eV too narrow.", "r²SCAN+U can choose the wrong magnetic order, or give one to a crystal that really has none.", "With a U, an order of the d orbitals can distort a crystal far more than it really does."], "caution": "Some of these results are doubtful; see the notes after them.", "values": {"formation_energy_with_its_atom_put_in_its_element_eV": null, "element_as": null, "change_of_net_moment_muB": null}, "structure": {"cell": {"a": 5.663, "b": 5.811, "c": 8.167}, "sites": [["Fe", "2a", 0, 0, 0], ["Hf", "2c", 0.5, 0.5, 0], ["F", "4i", 0, 0, 0.2558], ["F", "8n", 0.2501, 0.2562, 0]], "relaxed_in": "r²SCAN+U (U = 2.5 eV on Fe)", "starting_structure": "a calculated one from the Materials Cloud three-dimensional crystals database, as copied in the data set Massive Atomic Diversity"}, "ground_state": {"method": "r²SCAN+U", "program": "dft", "energy_above_hull_meV_per_atom": 17, "magnetic_order": "antiferromagnetic"}, "notes_on_the_results": {"notes": ["Those differ slightly, which adds to the error of any difference between the runs, and can by itself fail a check.", "Its energy isn't settled. It changes how the orbitals are filled over 5.7 Å away, so the supercell has left the crystal's state. In a supercell of 64 atoms that repeats every 11.3 Å, the calculation gave 13.60 eV for the vacancy, against hcp Hf (space group P6_3/mmc). The cell's net moment changed by 1.06 μB. A lone vacancy's energy in this crystal may be very different, so nothing here counts as a value. A learned potential (PET-OMat) gave DFT its first guess. Five further starting structures for DFT had a new bond or two between the vacancy's anions, or one anion moved into the empty site. Those gave no clearly lower form.", "The remaining notes are on the crystal's structure and ground state.", "The crystal's relaxation began in space group Fm-3m with 8 atoms in the primitive cell, and didn't keep that symmetry."]}, "run_times": {"this_property": ["The learned potential PET-OMat, relaxations of a supercell with a vacancy (63 atoms, 1 defect position): 87 s on 16 vCPUs (Intel Xeon).", "r²SCAN+U relaxation in a fixed cell, 21 runs (8 k-points, spin-polarised): from 5.7 min (63 atoms, 15 steps) to 22 min (63 atoms, 39 steps) on 16 vCPUs (AMD EPYC), summing to 4.2 h.", "r²SCAN+U single point (16 atoms, 32 k-points, spin-polarised): 17 s on 4 vCPUs (AMD EPYC).", "r²SCAN+U single point, 3 runs (spin-polarised): from 12 s (16 atoms, 64 k-points) to 4.0 min (64 atoms, 16 k-points) on 16 vCPUs (AMD EPYC), summing to 5.4 min.", "r²SCAN+U relaxation in a fixed cell, with its SCF unconverged, 2 runs (63 atoms, 8 k-points, spin-polarised): 8.0 to 8.5 min each on 16 vCPUs (AMD EPYC).", "r²SCAN+U relaxation in a fixed cell (63 atoms, 8 k-points, spin-polarised, 5 steps): 61 min on 16 vCPUs (AMD EPYC).", "Together these used 90 vCPU-hours.", "Its runs, timed or not, include those on the perfect crystal, but not any shared ones behind its element's energy."]}}